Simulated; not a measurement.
{"series": "Guests making the same hops into vacancies of amorphous W₃₉Si₂₃N₃₈, in which only the guest changes", "guest": "Ga", "host": "amorphous W₃₉Si₂₃N₃₈", "what": "One Ga atom on a site of W, hopping into a vacancy of that site's element beside it. A real glass needn't diffuse by vacancies, which can close up, above all when it's warm.", "method": "Plane-wave PAW DFT in our DFT code, in neutral cells at the host's own lattice, with a Gaussian smearing of 0.1 eV and no vibrational terms. r²SCAN relaxed the atoms to about 0.025 eV/Å, and ran climbing-image elastic bands to 0.06, at the one k-point (¼, ¼, ¼) and without the program's default test that a top has only one unstable direction. Its energies are single points with a search for lower electronic states, on a shifted 2×2×2 mesh, with a smooth cutoff centred on 510 eV, and are extrapolated to no smearing. PBEsol and RPBE have the same structures, scaled to the host's volume in that functional, with no relaxation or search of their own, so a very low barrier can come out negative. They start from r²SCAN's state, or for a foreign guest from V to Ni afresh, with a moment on it.", "search": "The learned potential PET-MAD-S 1.6 tried 24 random vacancies, each with up to three of its nearest like atoms. 21 stayed open at both ends of a hop with a barrier, and each took its easiest such hop. r²SCAN ran 12 of them for the host's own atom, and these are among those that it confirmed. So they aren't a fair sample of all its sites, and probably favour that atom over a guest. A guest starts from that atom's band. The potential also relaxed three bowed paths for it, and r²SCAN ran the lowest that went another way, if that was about as low. Other neighbours' hops, and the vacancy's way back round the guest, weren't tried.", "definitions": "The substitution energy is that of exchanging a host atom for the guest, with both elements as reservoirs. It and the binding count from any lower state to which the host relaxed once its atom was put back (host_settled_by_eV). A vacancy's formation energy is against its own element too. The binding is positive where the guest makes the vacancy cheaper to form. The barrier is the path's top over its start. The activation over the host's own atom is the guest's barrier, less that atom's on the same hop and less the binding. An element's reference is its crystal, relaxed in each functional: orthorhombic (α) Ga; body-centred cubic W. A rate is (kT/h) exp(−barrier/kT), with that prefactor assumed, for a guest that is already at the start. It ignores the hop back, and so is no rate of diffusion. Neighbours lie within 0.45 Å of the sum of the two covalent radii. Charges and volumes are Bader's, and are null where the program warned of unstable basins at or beside the guest, and for Be, whose charges proved erratic. Moments are Hirshfeld's, and in a host that is otherwise no magnet a small one on the cell alone may be an artefact. atoms_near lists those within 3.6 Å of the guest, by their x, y and z from it in Å. band is at the one k-point, and gives each image's distance of the guest from its start in Å, and its energy in eV. Of the other bands, an unfinished one was usually stopped as too high, so its top is no saddle, and one to no well ends under 0.05 eV below its top. band's_warnings are the program's own codes. estimated_change_at_a_relaxed_volume_eV comes from the pressures and the bulk modulus, and isn't included in any value.", "lab_check": "This sort of host hasn't been checked. In metallic glasses, changes between guests in the main method's mean activation over the host's own atom missed those in measured activation energies of diffusion by 105% of their size.", "known_errors": "Sites differ, and one guest's barriers in one host scatter by a median 60% of their mean. A missed path leaves a barrier too high. Twice as many bowed paths from another seed moved 48 barriers by a mean of 0.000 eV (0.0% of their mean size). Going from the one k-point to the mesh moved 1309 barriers of voids and vacancies by a mean of 0.05 eV (5% of their mean size), and a 3×3×3 mesh then moved 16 voids' barriers by a mean of 0.02 eV (1% of their mean size). VASP's r²SCAN, on the same structures, differed from 23 barriers by a mean of 0.005 eV (0.5% of their mean size). The test of a top's order left 13 voids' barriers unchanged, 12 of them in metallic glasses. Three more, in trial cells of nitrides, gave no comparison, as the repeat found a lower start. No larger cell was tried.", "the_host": {"cells": "3 periodic cells with no surface, chosen from four or five for a low energy and no strong Bragg peak, though so small a cell can be partly ordered or demixed. Learned potentials quenched them from the melt (NEP89, under 1 GPa, at about 7 and 30 K/ps), with springs to keep hot anions from pairing. The learned PET-MAD-S 1.6 annealed each briefly and kept whichever of 330 or more local disturbances, swaps of unlike atoms among them, lowered it, and r²SCAN relaxed it to about zero stress. Such a glass can still settle further, and a deposited film can be more porous, less pure or crystalline.", "atoms_in_a_cell": {"N": 43, "Si": 26, "W": 43}, "in_r²SCAN_without_spin": {"density_g_cm3": 10.99, "one_cell's_rough_bulk_modulus_GPa": 190, "states_at_the_Fermi_level_per_eV_and_atom": 0.27, "mean_Bader_charges_e": {"N": -1.89, "Si": 1.61, "W": 0.91}}}, "over_the_hops": {"on_W_sites": {"substitution_energy_eV": {"count": 4, "mean": {"r²SCAN": 0.41, "PBEsol": 0.45, "RPBE": 0.41}, "r²SCAN's_range": [-0.36, 1.56], "r²SCAN's_standard_error": 0.47, "methods'_agreement_beyond_0.05_eV": {"on_each_member's_sign": {"agree": 4, "disagree": 0}, "on_each_pair's_order": {"agree": 5, "disagree": 0, "too_close_to_tell": 1}}}, "activation_over_the_host's_own_atom_eV": {"count": 3, "mean": {"r²SCAN": -1.49, "PBEsol": -1.44, "RPBE": -1.35}, "r²SCAN's_range": [-1.83, -0.97], "r²SCAN's_standard_error": 0.26, "methods'_agreement_beyond_0.05_eV": {"on_each_member's_sign": {"agree": 3, "disagree": 0}, "on_each_pair's_order": {"agree": 2, "disagree": 0, "too_close_to_tell": 1}}}}}, "hops": [{"hop": 1, "cell": 1, "between_sites_of": "W", "left_the_site": "With no vacancy beside it, the guest slid 1.1 Å off the site.", "no_binding": "The guest's places with and without the vacancy are 1.3 Å apart, so the difference between two sites might count as binding.", "substitution_energy_eV": {"r²SCAN": -0.36, "PBEsol": -0.34, "RPBE": -0.31}, "barrier_of_the_host's_own_atom_eV": {"r²SCAN": 1.34, "PBEsol": 1.42, "RPBE": 1.16}, "vacancy's_formation_energy_with_no_guest_eV": {"PBEsol": 0.91, "RPBE": 0.62}, "host_settled_by_eV": {"r²SCAN": 0.02}, "in_r²SCAN": {"with_no_vacancy": {"distance_from_the_site_Å": 1.1, "neighbours": {"N": {"count": 1, "shortest_Å": 1.98, "mean_Å": 1.98}, "Si": {"count": 1, "shortest_Å": 2.47, "mean_Å": 2.47}, "W": {"count": 6, "shortest_Å": 2.8, "mean_Å": 2.89}}, "charge_e": 0.53, "volume_Å³": 13.6, "moment_μB": 0.0}, "at_the_start": {"neighbours": {"N": {"count": 1, "shortest_Å": 2.08, "mean_Å": 2.08}, "Si": {"count": 2, "shortest_Å": 2.46, "mean_Å": 2.56}, "W": {"count": 5, "shortest_Å": 2.74, "mean_Å": 2.92}}, "charge_e": 0.49, "volume_Å³": 14.8, "moment_μB": 0.0, "atoms_near": "N -1.78 0.88 0.63; Si 2.32 0.77 0.25; Si -0.68 0.80 -2.45; W 1.78 -1.01 1.82; W -2.38 -1.02 1.05; N 0.66 -2.58 -0.99; W 1.02 2.31 -1.41; W -0.19 -2.77 0.89; N -0.90 -0.85 -2.96; N 0.77 0.38 3.10; W -1.99 2.53 -0.28; W -0.66 -1.21 2.99; N -3.01 -1.24 -1.02; N -2.14 1.71 -2.19"}, "at_the_top": {"neighbours": {"N": {"count": 1, "shortest_Å": 1.91, "mean_Å": 1.91}, "Si": {"count": 2, "shortest_Å": 2.31, "mean_Å": 2.52}, "W": {"count": 4, "shortest_Å": 2.69, "mean_Å": 2.9}}, "charge_e": 0.64, "volume_Å³": 13.4, "moment_μB": 0.0, "atoms_near": "N -1.90 -0.22 -0.06; Si 2.16 -0.43 -0.68; N 0.48 -0.73 2.37; W 0.84 1.34 -2.17; Si -0.21 2.68 -0.43; W 1.54 -2.08 1.05; W -2.19 1.38 -1.14; W 1.84 2.48 1.05; W 2.70 0.10 1.99; W -0.88 -2.34 2.25; W -2.60 -2.13 0.35; Si -0.86 -0.12 -3.31; W 0.42 1.13 3.21; W -3.09 0.40 1.51; W -1.26 2.76 1.70; N -1.76 0.95 2.86"}, "moving_most_across_the_top": "the guest", "at_the_end": {"neighbours": {"N": {"count": 2, "shortest_Å": 1.99, "mean_Å": 2.16}, "Si": {"count": 2, "shortest_Å": 2.38, "mean_Å": 2.46}, "W": {"count": 7, "shortest_Å": 2.83, "mean_Å": 2.93}}, "charge_e": 0.68, "volume_Å³": 11.9, "moment_μB": 0.0}, "jump_Å": 1.85, "neighbours_left_behind": 3, "other_atoms_that_moved_over_1_Å": [], "band": [[0.0, 0.0], [0.2, 0.1], [0.6, 0.37], [0.9, 0.65], [1.3, 0.82], [1.6, 0.76], [1.9, 0.67]], "moved_with_spin": false, "rise_in_the_cell's_pressure_from_start_to_top_GPa": 0.26, "estimated_change_at_a_relaxed_volume_eV": {"barrier": 0.0}}}, {"hop": 2, "cell": 1, "between_sites_of": "W", "doubts": ["Some of these results are doubtful; see the notes after them."], "substitution_energy_eV": {"r²SCAN": -0.34, "PBEsol": -0.26, "RPBE": -0.26}, "activation_over_the_host's_own_atom_eV": {"r²SCAN": -0.97, "PBEsol": -0.92, "RPBE": -0.93}, "barrier_of_the_host's_own_atom_eV": {"r²SCAN": 1.41, "PBEsol": 1.29, "RPBE": 1.21}, "in_r²SCAN": {"with_no_vacancy": {"distance_from_the_site_Å": 0.2, "neighbours": {"N": {"count": 2, "shortest_Å": 2.03, "mean_Å": 2.08}, "Si": {"count": 1, "shortest_Å": 2.62, "mean_Å": 2.62}, "W": {"count": 5, "shortest_Å": 2.73, "mean_Å": 2.94}}, "charge_e": 0.68, "volume_Å³": 14.2, "moment_μB": 0.0}, "at_the_start": {"neighbours": {"N": {"count": 2, "shortest_Å": 1.93, "mean_Å": 2.02}, "Si": {"count": 1, "shortest_Å": 2.51, "mean_Å": 2.51}, "W": {"count": 4, "shortest_Å": 2.74, "mean_Å": 2.97}}, "charge_e": 0.78, "volume_Å³": 13.9, "moment_μB": 0.0}, "at_the_top": {"neighbours": {"N": {"count": 2, "shortest_Å": 1.94, "mean_Å": 2.09}, "Si": {"count": 1, "shortest_Å": 2.52, "mean_Å": 2.52}, "W": {"count": 4, "shortest_Å": 2.73, "mean_Å": 2.99}}, "charge_e": 0.73, "volume_Å³": 14.4, "moment_μB": 0.0, "atoms_near": "N 1.91 0.31 0.13; N -1.54 1.48 -0.67; Si -1.72 -0.37 1.81; W -0.46 0.91 -2.53; N 0.62 -2.77 0.20; W 0.49 -2.12 -1.84; W 2.77 -0.85 -1.11; N -0.73 2.46 1.76; N -1.68 -2.39 -1.25; Si -1.20 2.95 0.12; N -1.79 -2.15 1.68; W -0.03 0.88 3.15; Si -1.05 -3.08 0.26; Si -3.15 1.05 -1.22; N -0.24 -0.96 -3.40"}, "moving_most_across_the_top": "N, 1.9 Å from the guest", "at_the_end": {"neighbours": {"N": {"count": 1, "shortest_Å": 1.95, "mean_Å": 1.95}, "Si": {"count": 2, "shortest_Å": 2.5, "mean_Å": 2.58}, "W": {"count": 2, "shortest_Å": 2.52, "mean_Å": 2.76}}, "charge_e": 0.56, "volume_Å³": 14.8, "moment_μB": 0.0}, "jump_Å": 2.7, "neighbours_left_behind": 5, "other_atoms_that_moved_over_1_Å": [], "band": [[0.0, 0.0], [0.1, 0.23], [0.3, 0.18], [0.6, 0.14], [0.8, -0.15], [1.1, -0.61], [1.6, -0.44], [2.1, -0.33], [2.7, -0.41], [2.8, -0.19], [2.7, -0.31]], "band's_warnings": ["neb_end_point"], "moved_with_spin": false, "rise_in_the_cell's_pressure_from_start_to_top_GPa": 0.22, "estimated_change_at_a_relaxed_volume_eV": {"barrier": 0.0}}, "notes_on_the_results": {"doubts": ["Between its ends the band dips 0.3 eV below both, so the barrier isn't that of leaving the lowest state on the way."]}}, {"hop": 3, "cell": 2, "between_sites_of": "W", "substitution_energy_eV": {"r²SCAN": 1.56, "PBEsol": 1.54, "RPBE": 1.42}, "activation_over_the_host's_own_atom_eV": {"r²SCAN": -1.83, "PBEsol": -1.69, "RPBE": -1.59}, "barrier_of_the_host's_own_atom_eV": {"r²SCAN": 0.93, "PBEsol": 0.76, "RPBE": 0.6}, "vacancy's_formation_energy_with_no_guest_eV": {"r²SCAN": 1.03, "PBEsol": 1.45, "RPBE": 1.05}, "in_r²SCAN": {"with_no_vacancy": {"distance_from_the_site_Å": 0.3, "neighbours": {"N": {"count": 1, "shortest_Å": 2.27, "mean_Å": 2.27}, "Si": {"count": 3, "shortest_Å": 2.43, "mean_Å": 2.61}, "W": {"count": 6, "shortest_Å": 2.58, "mean_Å": 2.94}}, "charge_e": 0.44, "volume_Å³": 12.6, "moment_μB": 0.0}, "at_the_start": {"neighbours": {"Si": {"count": 3, "shortest_Å": 2.5, "mean_Å": 2.57}, "W": {"count": 5, "shortest_Å": 2.8, "mean_Å": 2.94}}, "charge_e": 0.23, "volume_Å³": 15.3, "moment_μB": 0.0}, "at_the_top": {"neighbours": {"Si": {"count": 3, "shortest_Å": 2.5, "mean_Å": 2.59}, "W": {"count": 5, "shortest_Å": 2.78, "mean_Å": 2.91}}, "charge_e": 0.27, "volume_Å³": 14.9, "moment_μB": 0.0, "atoms_near": "N 1.15 1.03 1.96; Si -2.42 0.41 -0.50; Si 2.41 0.57 -0.44; Si 1.10 -0.69 -2.43; W 1.05 -2.52 -0.50; W -1.22 -1.48 -2.02; W 1.65 -0.92 2.14; W 0.64 2.73 1.12; W -0.71 0.82 2.91; N -1.62 -0.89 2.61; N 0.04 2.30 -2.31; W -2.06 2.41 0.99; W -1.18 0.89 -3.06; N 2.18 -2.56 1.16"}, "moving_most_across_the_top": "Si, 2.5 Å from the guest", "at_the_end": {"neighbours": {"N": {"count": 1, "shortest_Å": 2.01, "mean_Å": 2.01}, "Si": {"count": 2, "shortest_Å": 2.56, "mean_Å": 2.61}, "W": {"count": 6, "shortest_Å": 2.59, "mean_Å": 2.91}}, "charge_e": 0.45, "volume_Å³": 14.0, "moment_μB": 0.0}, "jump_Å": 1.59, "neighbours_left_behind": 3, "other_atoms_that_moved_over_1_Å": [], "band": [[0.0, 0.0], [0.2, 0.12], [0.2, -0.02], [0.1, -0.21], [0.3, -0.15], [0.6, -0.02], [1.0, -0.01], [1.3, -0.12], [1.6, -0.19]], "band's_warnings": ["neb_end_point"], "moved_with_spin": false, "rise_in_the_cell's_pressure_from_start_to_top_GPa": 0.03, "estimated_change_at_a_relaxed_volume_eV": {"barrier": 0.0}}}, {"hop": 4, "cell": 3, "between_sites_of": "W", "doubts": ["Some of these results are doubtful; see the notes after them."], "substitution_energy_eV": {"r²SCAN": 0.78, "PBEsol": 0.86, "RPBE": 0.79}, "activation_over_the_host's_own_atom_eV": {"r²SCAN": -1.65, "PBEsol": -1.7, "RPBE": -1.54}, "barrier_of_the_host's_own_atom_eV": {"r²SCAN": 2.19, "PBEsol": 2.25, "RPBE": 2.16}, "in_r²SCAN": {"with_no_vacancy": {"distance_from_the_site_Å": 0.5, "neighbours": {"N": {"count": 1, "shortest_Å": 1.97, "mean_Å": 1.97}, "Si": {"count": 1, "shortest_Å": 2.54, "mean_Å": 2.54}, "W": {"count": 6, "shortest_Å": 2.59, "mean_Å": 2.8}}, "charge_e": 0.43, "volume_Å³": 12.4, "moment_μB": 0.0}, "at_the_start": {"neighbours": {"N": {"count": 1, "shortest_Å": 1.94, "mean_Å": 1.94}, "Si": {"count": 2, "shortest_Å": 2.5, "mean_Å": 2.52}, "W": {"count": 5, "shortest_Å": 2.66, "mean_Å": 2.83}}, "charge_e": 0.53, "volume_Å³": 12.6, "moment_μB": 0.0}, "at_the_top": {"neighbours": {"N": {"count": 1, "shortest_Å": 1.91, "mean_Å": 1.91}, "Si": {"count": 2, "shortest_Å": 2.27, "mean_Å": 2.44}, "W": {"count": 2, "shortest_Å": 2.52, "mean_Å": 2.6}}, "charge_e": 0.68, "volume_Å³": 13.5, "moment_μB": 0.0, "atoms_near": "N -1.21 0.96 1.13; Si -0.29 -2.02 -0.99; W 2.33 0.96 0.08; N -1.79 -1.17 -1.41; Si 0.94 1.22 -2.10; W 0.44 1.69 2.02; N 2.31 -1.20 0.81; Si -2.77 0.25 1.16; N -2.87 -1.45 1.09; Si 1.09 3.38 -0.49"}, "moving_most_across_the_top": "the guest", "at_the_end": {"neighbours": {"N": {"count": 3, "shortest_Å": 2.08, "mean_Å": 2.14}, "Si": {"count": 1, "shortest_Å": 2.39, "mean_Å": 2.39}, "W": {"count": 4, "shortest_Å": 2.82, "mean_Å": 2.99}}, "charge_e": 1.09, "volume_Å³": 11.6, "moment_μB": 0.0}, "jump_Å": 2.7, "neighbours_left_behind": 5, "other_atoms_that_moved_over_1_Å": [], "band": [[0.0, 0.0], [0.2, 0.09], [0.5, 0.27], [1.1, 0.48], [1.4, 0.44], [1.8, 0.32], [1.9, 0.43], [2.1, 0.31], [2.4, 0.37], [2.7, 0.36], [2.7, 0.45]], "band's_warnings": ["neb_end_point"], "moved_with_spin": false, "rise_in_the_cell's_pressure_from_start_to_top_GPa": -0.25, "estimated_change_at_a_relaxed_volume_eV": {"barrier": 0.0}}, "notes_on_the_results": {"doubts": ["The end lies under 0.05 eV below the top, on the band or in the single points, so the guest may fall straight back."]}}], "run_times": ["r²SCAN relaxations and elastic bands in our DFT code, for a hop into a vacancy, 4 runs (111 atoms): 34 to 45 s each on one H200.", "searches for lower electronic states, and single points in r²SCAN, PBEsol and RPBE, in our DFT code, 6 runs (111 to 112 atoms): 32 to 93 s each on one H200.", "a search for paths on the learned potential PET-MAD-S 1.6, 4 runs (111 atoms): 312 to 499 s each on 4 vCPUs (Intel Xeon).", "r²SCAN relaxations and elastic bands in our DFT code, for a hop into a vacancy, 4 runs (111 atoms): 31 to 97 s each on one H100.", "searches for lower electronic states, and single points in r²SCAN, PBEsol and RPBE, in our DFT code, 10 runs (111 to 112 atoms): 29 to 112 s each on one H100.", "r²SCAN relaxations in our DFT code, of a guest on the host's site, 4 runs (112 atoms): 179 to 311 s each on 8 vCPUs (AMD EPYC 9755).", "r²SCAN relaxation of an element's crystal in our DFT code, 2 runs (1 to 4 atoms): 9 to 23 s each on 8 vCPUs (AMD EPYC).", "PBEsol relaxation of an element's crystal in our DFT code, 2 runs (1 to 4 atoms): 7 to 18 s each on 8 vCPUs (AMD EPYC).", "RPBE relaxation of an element's crystal in our DFT code, 2 runs (1 to 4 atoms): 8 to 18 s each on 8 vCPUs (AMD EPYC)."]}